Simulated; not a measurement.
{"material": "amorphous SiO₂/largely crystalline HfO₂ with an oxide layer of Yb", "family": "dipole layers between amorphous silica and largely crystalline hafnia", "design": {"dopant": "Yb", "codopant": null, "share": 50}, "added_cations_1e14_per_cm2": {"Yb": 7.26}, "method": "Learned potentials made this structure. NEP89 quenched the two films, and PET-MAD relaxed them, and then, with every mass set to 25 u, melted the middle of the stack at 5000 K, held it at 3200 K for 4.5 ps, cooled it to 1400 K in 9 ps and then to 100 K, and relaxed it. r²SCAN in VASP at 420 eV (PAW, Γ point, dipole correction) then relaxed it for up to 12 steps, towards 0.12 eV/Å. Atoms tagged 0 stayed where the potentials put them, and those tagged 2 moved as one body. A threshold shift is the vacuum step of a blank, which is the same stack with a layer of HfO₂, less this stack's. The learned potential is poor for open 4f shells, so it melted Lu in place of Yb, and only the DFT relaxation tells the two apart. There Yb is trivalent, with its 4f electrons held in the core, so their levels are left out of the gap. Our DFT code has no PAW file of Eu, Gd or Yb with 4f in the core, so VASP calculated these cells. The undoped ones are our DFT code's.", "check_against_measurements": "This method missed its check: for six elements, differences between mean shifts were 0.32 V off, where 0.25 was allowed and predicting no change gives 0.44. That supports a large change's direction, and not its size. The other quantities are unchecked. No measured shift was compared for Yb.", "limits": "There is no silicon channel, gate metal or fixed charge, and the layer was put at the interface by hand. The potentials have no explicit long-range electrostatics. PET-MAD's energies favour large dipoles more than r²SCAN's do, so it probably exaggerates differences between layers. The slab's free faces can set its gap. The melt's height is fixed by an assumed volume for each oxide, which the added thickness mostly repeats.", "note": "This is one small glass. Its step scatters from glass to glass by 0.6 to 1.2 V, depending on the layer, so only the mean of many is a prediction. A state's shares are of its weight inside VASP's PAW spheres, and another division would give other shares.", "zero_of_the_shifts": "The blank only adds HfO₂ to HfO₂, which should shift nothing, yet its vacuum step lies 0.26 ± 0.05 V from that of the stack with no layer, for an unknown cause. So the zero of these shifts is unsure by about that much, and those from the blank were mostly more negative than the measured ones.", "threshold_shift_of_all_cells_V": {"mean": -0.272, "standard_error": 0.088, "cells": 127, "mean_from_the_stack_with_no_layer": -0.004}, "r2SCAN": {"vacuum_step_hafnia_less_silica_eV": 0.145, "slab_gap_eV": 3.605, "highest_filled_state_shares": {"Si": 0.0, "O": 0.93, "Hf": 0.07, "Yb": 0.0}, "lowest_empty_state_shares": {"Si": 0.27, "O": 0.52, "Hf": 0.03, "Yb": 0.18}, "threshold_shift_V": -2.077, "largest_force_left_eV_per_angstrom": 0.142, "dopants": {"Yb": {"effective_coordination_number": 5.15, "oxygen_bond_angstrom": 2.195, "share_of_its_oxygens_on_Si": 0.56, "share_of_its_oxygens_on_Hf": 0.44}}, "Si_O_Si_bridges": 42, "oxygens_on_one_Si": 12, "O_O_bonds": 0}, "structure_from_the_learned_potentials": {"cell_angstrom": [10.5, 10.5, 29.0], "elements": "Si O O O O Si Si O O O Si O Si O O Si Si O Si Si O O O O O O O Si O O Si O O O O O O O Si O Si Si O O Si O Si O O O O Si O O O O Si O O O Si O O Si O O Si O O Si Si Si O Hf Hf O O O O O O O O Hf O Hf O O O O O Hf O Hf O Hf O O O O O Hf Hf O O Hf Hf O O O O O Hf Hf O O O O Hf Hf O O O O Hf Hf O O O O Hf Hf O O Hf Hf O Hf Hf O O O Hf O O O O Yb O Yb Yb O O Yb O Yb Yb O O O O O Yb Yb", "tags": "00000101101101110010101010110010110000110110010101101101111000011010010022122212111111222121212112212111221211122211112212211211122222211221221111111111111111111111", "positions_angstrom": [[2.89, 8.423, 5.883], [7.888, 6.806, 6.231], [8.286, 2.009, 7.209], [9.665, 8.575, 5.735], [4.387, 8.602, 5.307], [6.465, 0.535, 13.541], [6.776, 9.222, 8.764], [4.068, 2.978, 10.147], [10.026, 5.946, 12.942], [8.072, 8.752, 7.9], [1.524, 9.165, 11.28], [9.21, 7.067, 10.576], [1.938, 3.24, 6.95], [7.353, 10.461, 9.672], [6.858, 10.078, 14.779], [8.498, 5.722, 9.987], [1.843, 8.073, 8.424], [3.144, 2.26, 6.47], [8.992, 4.611, 12.706], [1.388, 6.0, 6.424], [6.366, 2.066, 10.668], [4.971, 0.527, 5.717], [4.327, 4.417, 12.642], [1.742, 9.541, 5.525], [8.925, 4.547, 11.053], [8.966, 5.626, 8.419], [6.909, 5.862, 10.227], [10.149, 2.691, 14.747], [0.643, 9.047, 7.882], [0.4, 2.81, 6.645], [0.112, 1.318, 10.288], [2.182, 4.626, 6.187], [4.392, 6.358, 10.737], [5.151, 0.098, 12.714], [7.006, 9.18, 5.472], [5.868, 2.868, 6.162], [1.496, 6.551, 7.956], [10.315, 5.756, 6.127], [3.509, 5.554, 11.879], [6.09, 8.235, 9.828], [8.16, 8.385, 6.306], [7.661, 0.993, 10.881], [7.68, 0.421, 12.407], [10.125, 0.452, 6.255], [8.85, 5.644, 6.796], [1.378, 2.302, 10.68], [0.329, 9.528, 6.345], [2.115, 8.386, 9.969], [4.987, 1.571, 8.221], [9.117, 1.692, 10.81], [2.937, 6.672, 12.928], [9.874, 1.693, 7.227], [0.5, 10.35, 10.831], [6.052, 7.449, 12.376], [2.157, 7.042, 5.447], [7.664, 4.988, 13.545], [5.893, 6.978, 10.836], [2.341, 4.769, 10.953], [0.647, 8.028, 12.041], [5.635, 9.435, 7.637], [4.702, 1.822, 6.628], [6.578, 3.609, 8.523], [3.113, 8.473, 7.5], [9.706, 7.355, 12.082], [6.268, 2.124, 13.888], [1.97, 3.516, 8.534], [2.414, 3.424, 10.071], [10.328, 1.296, 8.711], [8.047, 4.34, 6.331], [5.519, 2.611, 9.355], [7.188, 3.207, 7.053], [5.518, 9.542, 6.024], [3.491, 2.087, 21.865], [10.49, 0.616, 23.258], [2.151, 7.248, 17.685], [6.986, 2.086, 21.87], [5.235, 4.574, 23.635], [5.241, 7.015, 23.686], [5.224, 8.548, 20.088], [5.242, 9.823, 23.631], [0.068, 3.468, 17.953], [0.488, 6.47, 16.466], [8.747, 8.619, 19.994], [3.676, 9.753, 19.566], [8.954, 2.723, 15.902], [10.412, 4.701, 19.54], [10.487, 4.614, 21.678], [10.485, 7.338, 21.873], [10.496, 9.865, 21.674], [0.189, 0.985, 18.749], [1.743, 9.82, 23.629], [5.162, 9.58, 16.316], [3.488, 4.615, 21.679], [3.419, 4.672, 19.523], [10.488, 2.089, 21.872], [4.959, 6.071, 16.416], [8.59, 8.037, 15.649], [3.489, 7.335, 21.875], [8.736, 4.574, 23.634], [0.255, 8.521, 17.939], [6.993, 7.333, 21.867], [1.692, 2.161, 18.201], [9.391, 7.223, 17.27], [9.144, 5.938, 18.723], [1.743, 1.762, 23.681], [3.491, 0.616, 23.256], [5.085, 2.108, 18.347], [8.734, 7.018, 23.693], [3.669, 9.523, 14.947], [4.088, 6.152, 18.262], [8.922, 3.261, 19.939], [3.495, 9.86, 21.674], [6.989, 5.868, 23.262], [8.737, 3.204, 22.16], [4.976, 3.448, 19.929], [4.954, 0.993, 16.658], [5.523, 0.504, 19.423], [1.79, 8.917, 19.977], [6.988, 0.618, 23.261], [8.738, 8.454, 22.158], [8.307, 0.43, 18.785], [1.736, 4.57, 23.634], [8.742, 9.827, 23.626], [1.642, 5.922, 19.122], [8.802, 2.28, 18.206], [1.738, 8.451, 22.158], [5.365, 7.631, 15.131], [3.142, 1.086, 19.038], [3.362, 3.447, 17.812], [5.236, 1.767, 23.688], [5.238, 3.206, 22.16], [5.242, 8.452, 22.159], [1.732, 7.012, 23.687], [6.989, 9.864, 21.677], [10.484, 5.866, 23.263], [6.952, 9.544, 19.429], [1.762, 3.456, 20.003], [1.739, 3.204, 22.158], [3.486, 5.866, 23.265], [10.394, 1.082, 14.455], [8.736, 1.766, 23.687], [6.99, 4.611, 21.679], [10.392, 9.715, 19.537], [6.897, 2.816, 17.628], [3.527, 8.857, 17.697], [0.892, 3.705, 14.992], [9.53, 3.235, 13.3], [4.279, 8.573, 13.194], [2.929, 6.557, 15.93], [9.254, 9.672, 14.453], [2.898, 3.245, 15.456], [6.509, 8.825, 17.631], [4.829, 4.273, 15.633], [1.986, 0.228, 14.567], [3.054, 1.96, 13.814], [7.24, 7.008, 14.31], [1.307, 6.851, 14.47], [1.992, 1.511, 16.355], [2.59, 9.682, 12.334], [8.696, 8.217, 12.962], [6.972, 5.721, 16.137], [0.719, 8.865, 14.676], [6.954, 3.632, 15.47], [4.57, 2.352, 12.526]]}, "structure_after_r2SCAN": {"cell_angstrom": [10.5, 10.5, 29.0], "elements": "Si O O O O Si Si O O O Si O Si O O Si Si O Si Si O O O O O O O Si O O Si O O O O O O O Si O Si Si O O Si O Si O O O O Si O O O O Si O O O Si O O Si O O Si O O Si Si Si O Hf Hf O O O O O O O O Hf O Hf O O O O O Hf O Hf O Hf O O O O O Hf Hf O O Hf Hf O O O O O Hf Hf O O O O Hf Hf O O O O Hf Hf O O O O Hf Hf O O Hf Hf O Hf Hf O O O Hf O O O O Yb O Yb Yb O O Yb O Yb Yb O O O O O Yb Yb", "tags": "00000101101101110010101010110010110000110110010101101101111000011010010022122212111111222121212112212111221211122211112212211211122222211221221111111111111111111111", "positions_angstrom": [[2.89, 8.423, 5.883], [7.888, 6.806, 6.231], [8.286, 2.009, 7.209], [9.665, 8.575, 5.735], [4.387, 8.602, 5.307], [6.47, 0.52, 13.462], [6.776, 9.222, 8.764], [4.057, 2.978, 10.125], [9.982, 5.953, 12.86], [8.072, 8.752, 7.9], [1.491, 9.17, 11.25], [9.134, 7.089, 10.524], [1.938, 3.24, 6.95], [7.345, 10.481, 9.635], [6.86, 10.037, 14.678], [8.454, 5.726, 9.951], [1.843, 8.073, 8.424], [3.144, 2.26, 6.47], [8.967, 4.606, 12.622], [1.388, 6.0, 6.424], [6.363, 2.07, 10.648], [4.971, 0.527, 5.717], [4.338, 4.444, 12.547], [1.742, 9.541, 5.525], [8.897, 4.544, 10.976], [8.966, 5.626, 8.419], [6.857, 5.838, 10.138], [10.14, 2.688, 14.591], [0.643, 9.047, 7.882], [0.4, 2.81, 6.645], [0.093, 1.323, 10.288], [2.182, 4.626, 6.187], [4.347, 6.37, 10.641], [5.161, 0.099, 12.616], [7.006, 9.18, 5.472], [5.868, 2.868, 6.162], [1.496, 6.551, 7.956], [10.315, 5.756, 6.127], [3.486, 5.572, 11.808], [6.083, 8.236, 9.808], [8.16, 8.385, 6.306], [7.661, 1.004, 10.847], [7.704, 0.403, 12.353], [10.125, 0.452, 6.255], [8.85, 5.644, 6.796], [1.366, 2.29, 10.67], [0.329, 9.528, 6.345], [2.123, 8.409, 9.952], [4.987, 1.571, 8.221], [9.098, 1.73, 10.767], [2.905, 6.694, 12.833], [9.874, 1.693, 7.227], [0.451, 10.342, 10.814], [6.034, 7.398, 12.305], [2.157, 7.042, 5.447], [7.642, 4.983, 13.456], [5.859, 6.953, 10.768], [2.308, 4.772, 10.922], [0.628, 8.001, 11.963], [5.635, 9.435, 7.637], [4.702, 1.822, 6.628], [6.578, 3.609, 8.523], [3.113, 8.473, 7.5], [9.67, 7.368, 12.015], [6.29, 2.112, 13.804], [1.97, 3.516, 8.534], [2.397, 3.414, 10.072], [10.328, 1.296, 8.711], [8.047, 4.34, 6.331], [5.513, 2.62, 9.35], [7.188, 3.207, 7.053], [5.518, 9.542, 6.024], [3.493, 2.024, 21.566], [10.492, 0.554, 22.959], [2.09, 7.243, 17.533], [6.988, 2.023, 21.57], [5.238, 4.511, 23.335], [5.243, 6.952, 23.386], [5.224, 8.508, 19.809], [5.244, 9.761, 23.332], [0.076, 3.414, 17.704], [0.436, 6.48, 16.34], [8.753, 8.528, 19.668], [3.677, 9.715, 19.31], [8.939, 2.697, 15.732], [10.418, 4.636, 19.274], [10.489, 4.552, 21.378], [10.487, 7.275, 21.573], [10.498, 9.803, 21.374], [0.202, 0.921, 18.414], [1.745, 9.758, 23.33], [5.132, 9.564, 16.16], [3.49, 4.552, 21.38], [3.415, 4.629, 19.271], [10.49, 2.026, 21.572], [4.914, 6.091, 16.253], [8.62, 8.012, 15.506], [3.491, 7.273, 21.576], [8.738, 4.511, 23.334], [0.258, 8.512, 17.718], [6.995, 7.271, 21.567], [1.7, 2.124, 17.983], [9.331, 7.23, 17.17], [9.119, 5.846, 18.509], [1.745, 1.7, 23.382], [3.493, 0.554, 22.957], [5.074, 2.065, 18.108], [8.737, 6.956, 23.393], [3.663, 9.549, 14.791], [4.068, 6.141, 18.089], [8.94, 3.182, 19.676], [3.497, 9.798, 21.375], [6.991, 5.805, 22.962], [8.739, 3.141, 21.861], [4.973, 3.403, 19.659], [4.955, 0.988, 16.41], [5.53, 0.439, 19.126], [1.797, 8.844, 19.68], [6.99, 0.556, 22.961], [8.74, 8.391, 21.858], [8.365, 0.344, 18.55], [1.738, 4.508, 23.334], [8.745, 9.764, 23.326], [1.626, 5.86, 18.905], [8.829, 2.217, 17.96], [1.74, 8.389, 21.858], [5.323, 7.642, 14.973], [3.158, 1.044, 18.78], [3.354, 3.424, 17.574], [5.238, 1.704, 23.388], [5.24, 3.143, 21.86], [5.244, 8.389, 21.859], [1.734, 6.95, 23.388], [6.991, 9.801, 21.377], [10.486, 5.804, 22.964], [6.95, 9.491, 19.174], [1.764, 3.396, 19.738], [1.741, 3.142, 21.858], [3.488, 5.803, 22.966], [10.398, 1.084, 14.299], [8.739, 1.704, 23.388], [6.992, 4.549, 21.379], [10.36, 9.704, 19.276], [6.907, 2.74, 17.422], [3.542, 8.82, 17.461], [0.854, 3.743, 14.812], [9.511, 3.213, 13.149], [4.274, 8.57, 13.09], [2.882, 6.526, 15.778], [9.262, 9.676, 14.372], [2.866, 3.321, 15.281], [6.534, 8.765, 17.39], [4.823, 4.294, 15.473], [1.993, 0.254, 14.404], [3.02, 2.015, 13.646], [7.224, 7.01, 14.227], [1.244, 6.848, 14.372], [2.005, 1.554, 16.128], [2.575, 9.704, 12.268], [8.67, 8.245, 12.881], [6.93, 5.74, 16.009], [0.719, 8.886, 14.532], [6.927, 3.646, 15.367], [4.604, 2.372, 12.459]]}, "run_times": ["melt and quench of 2 cells with the learned potential PET-MAD, 64 runs (164 atoms): 2,050 to 5,884 s each on 4 vCPUs (AMD EPYC, Intel Xeon).", "r²SCAN relaxation in VASP, 128 runs (164 atoms): 921 to 14,231 s each on 16 vCPUs (AMD EPYC, Intel Xeon).", "HSE06 single point in VASP, 4 runs (164 atoms): 1,206 to 1,840 s each on 16 vCPUs (AMD EPYC)."]}